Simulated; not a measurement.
{"formula": "ZnGaSnSb3", "space_group": "Imm2", "property": "band gap", "method": {"name": "HSE06, without phonons or spin–orbit coupling, but for the values that name the coupling", "program": "dft"}, "notes": ["The change that spin–orbit coupling makes to the gap is from HSE06 made self-consistent with it.", "The gap with the coupling is the one to compare with measurement.", "In our tests on 16 gaps under 4 eV, HSE06 with the coupling was 0.2 eV narrower than measured on average, and it can be 1 eV narrower in an ionic crystal."], "caution": "Some of these results are doubtful; see the notes after them.", "values": {"band_gap_eV": 0.32, "gap_type": "direct", "valence_top_at": "Γ", "conduction_bottom_at": "Γ", "least_direct_gap_eV": 0.32, "band_gap_with_spin_orbit_eV": 0.12, "least_direct_gap_with_spin_orbit_eV": 0.12}, "structure": {"cell": {"a": 4.409, "b": 4.431, "c": 18.606}, "sites": [["Zn", "2a", 0, 0, 0], ["Ga", "2a", 0, 0, 0.3469], ["Sn", "2a", 0, 0, 0.6698], ["Sb", "2b", 0, 0.5, 0.265], ["Sb", "2b", 0, 0.5, 0.5769], ["Sb", "2b", 0, 0.5, 0.9253]], "relaxed_in": "r²SCAN+rVV10", "starting_structure": "a calculated one, made by putting other elements into a structure from the Materials Project or the Crystallography Open Database and relaxing it with the learned potential PET-OMat"}, "ground_state": {"method": "r²SCAN+rVV10", "program": "dft", "energy_above_hull_meV_per_atom": 32, "band_gap_eV": 0.0, "band_gap_with_spin_orbit_eV": 0.0, "magnetic_order": "none"}, "notes_on_the_results": {"notes": ["In so narrow a gap the coupling may have inverted the bands, which this calculation doesn't check.", "The remaining notes are on the crystal's structure and ground state.", "The ground state's bands, in r²SCAN+rVV10, touch or overlap only slightly, and that functional can close a real gap."], "on_the_method": {"known_error": "In our tests on 27 semiconductors to which it gave under 1 eV, HSE06 missed the measured gap by 0.2 eV on average."}}, "run_times": {"this_property": ["HSE06 single point with band energies, 3 runs (6 atoms, 72 k-points): from 37 s (bands at 3 k-points) to 85 s (bands at 4 k-points) on 16 vCPUs, summing to 2.7 min.", "HSE06+SOC single point with band energies, 6 runs (6 atoms, 72 k-points): from 5.1 min to 10 min (both of those: bands at 4 k-points) on 16 vCPUs (AMD EPYC), summing to 48 min.", "Together these used 13 vCPU-hours."]}}